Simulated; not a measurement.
{"formula": "AgSn2Sb2", "space_group": "C2/m", "property": "orbital make-up of the electronic states", "method": {"name": "r²SCAN+rVV10, with Löwdin's projections of the states", "program": "our DFT code", "known_error": "In our tests on 61 crystals, our DFT code and VASP agreed within 0.05 eV on a centre and 1 point on a share nine times in ten, but another choice of orbitals often changes a share by 10 to 60% of itself, and typically moves a centre by 0.1 eV, or by 0.3 for an early metal's d and 0.7 for a metal's p."}, "notes": ["Our DFT code projects the states on free atoms' orbitals, made orthogonal by Löwdin's method, and our own script averages over energy, so counts and shares are approximate.", "A shell's centre is the mean energy of the middle 80% of its filled states, over all its element's atoms, and its marks are the means around their 10% and 90% points. Its count includes its share of the bonds, so a formally empty shell has one too.", "Energies are from the Fermi level, and states are counted down to −12 eV, or −17 for Sn 5s, Sn 5p, Sb 5s and Sb 5p. A shell may have gaps between its marks, so its centre is a mean and needn't be a level. Weight in a distant band can pull a mark far out, and the centre too.", "Densities of states are of both spins, and are converged to about 5%, except beside narrow peaks and in dips. Those at the Fermi level are averaged over about 0.1 eV, so beside a steep edge they take in its tail.", "The rest of the states lies in shells that aren't named, such as most elements' outer s, or in no orbital, as between the atoms. Most metals' empty p shells aren't projected on, so their neighbours' counts and shares take in part of that weight.", "These states are calculated without spin–orbit coupling, which would split Sb 5p and Sn 5p."], "structure": {"cell": {"a": 7.543, "b": 4.356, "c": 8.825, "beta": 107.04}, "sites": [["Ag", "2a", 0, 0, 0], ["Sn", "4i", 0.1263, 0, 0.3707], ["Sb", "4i", 0.3969, 0, 0.1894]], "relaxed_in": "r²SCAN+rVV10", "starting_structure": "a calculated one from the Alexandria database"}, "values": {"filled_shells": {"Ag 4d": {"electrons_per_atom": 9.8, "centre_eV": -4.81, "lower_mark_eV": -5.5, "upper_mark_eV": -3.7}, "Sn 5s": {"electrons_per_atom": 1.6, "centre_eV": -6.8, "lower_mark_eV": -10.5, "upper_mark_eV": -2.1}, "Sn 5p": {"electrons_per_atom": 2.4, "centre_eV": -3.34, "lower_mark_eV": null, "upper_mark_eV": -0.7}, "Sb 5s": {"electrons_per_atom": 1.7, "centre_eV": -9.2, "lower_mark_eV": -11.0, "upper_mark_eV": -3.8}, "Sb 5p": {"electrons_per_atom": 3.5, "centre_eV": -2.84, "lower_mark_eV": -6.6, "upper_mark_eV": -0.6}}, "states_at_the_fermi_level_per_eV_per_atom": 0.33, "mean_states_per_eV_per_atom_in_ranges_from_the_fermi_level": {"−1.5 to 0 eV": 0.5, "−0.3 to 0 eV": 0.4, "0 to 0.3 eV": 0.3, "0 to 1.5 eV": 0.28}, "shares_at_the_fermi_level_percent": {"Sb 5p": 49, "Sn 5p": 28, "Sn 5s": 8, "Sb 5s": 6, "Ag 4d": 5, "the rest": 4}, "states_at_the_fermi_level_per_eV_per_atom_of_its_element": {"Ag 4d": 0.087, "Sn 5s": 0.068, "Sn 5p": 0.23, "Sb 5s": 0.051, "Sb 5p": 0.4}}, "ground_state": {"method": "r²SCAN+rVV10", "program": "our DFT code", "energy_above_hull_meV_per_atom": 85, "magnetic_order": "none"}, "notes_on_the_results": {"notes": ["Part of Sn 5p lies far down, among the s bands, which pull its lower mark down to −9.1 eV, so that isn't given as a value.", "Within 1.5 eV of the Fermi level the density of states, per eV and atom and averaged over about 0.1 eV, is highest (0.66) at the lower end of that range. Within 1.5 eV of the Fermi level it is lowest (0.19) at +0.80 eV.", "The remaining notes are on the crystal's structure and ground state.", "The crystal's structure is within 0.1 Å of space group R-3m."]}, "run_times": {"this_property": ["Our DFT code, r²SCAN+rVV10 single point with density of states (5 atoms, 10×10×10 k-mesh, 18×18×18 k-mesh for the density of states): 60 s on 16 vCPUs (AMD EPYC)."]}}